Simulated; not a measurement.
{"formula": "Zr4RhCu", "space_group": "P4/mmm", "property": "electric field gradients and quadrupole couplings", "method": {"name": "r²SCAN", "program": "dft", "known_error": "In our tests on 74 crystals, 83 quadrupole couplings of various elements lay typically 10% from the measured ones, and within 25% four times in five, though small ones can be far off."}, "notes": ["The gradients are for atoms at rest. Vzz is the tensor's principal value of largest size. A coupling is the size of eQVzz/h, for the isotope's tabulated quadrupole moment Q (Stone, IAEA, INDC(NDS)-0833, 2021). A site's number counts its element's sites in the structure's order."], "caution": "Some of these results are doubtful; see the notes after them.", "structure": {"cell": {"a": 3.271, "c": 10.874}, "sites": [["Zr", "2g", 0, 0, 0.3432], ["Zr", "2h", 0.5, 0.5, 0.1513], ["Rh", "1a", 0, 0, 0], ["Cu", "1d", 0.5, 0.5, 0.5]], "relaxed_in": "r²SCAN", "starting_structure": "a calculated one from the Open Quantum Materials Database"}, "values": {"sites": {"Zr1": {"Vzz_1e21_V_per_m2": 2.35, "asymmetry": 0.0, "isotope": "91Zr", "quadrupole_coupling_size_MHz": 10.0, "highest_NQR_line_MHz": 3.01}, "Zr2": {"Vzz_1e21_V_per_m2": null}, "Rh": {"Vzz_1e21_V_per_m2": -3.15, "asymmetry": 0.0}, "Cu": {"Vzz_1e21_V_per_m2": -4.08, "asymmetry": 0.0, "Vzz_axis": "along c", "isotope": "63Cu", "quadrupole_coupling_size_MHz": 21.7, "highest_NQR_line_MHz": 10.9}}}, "ground_state": {"method": "r²SCAN", "program": "dft", "energy_above_hull_meV_per_atom": 25, "magnetic_order": "none"}, "notes_on_the_results": {"notes": ["In 10²¹ V/m², Vzz comes out as −0.26 (asymmetry 0.00) at Zr2. That isn't given as a value, since it changes much with the k-points.", "By Löwdin's projections, Cu's d orbitals hold 9.68 electrons, and dxy + dx²−y² − (dxz + dyz)/2 − dz² is −0.03, with z along the axis of Vzz. These counts move charge from anions to cations, so they compare only between sites with like neighbours, and to about 0.03 electron. A positive imbalance makes Vzz more positive, but uneven p orbitals, which aren't counted, often outweigh it.", "At Zr1 and Rh, a coarser mesh of k-points may change the gradient by up to a quarter, or by 0.04 × 10²¹ V/m² where it is small.", "The remaining notes are on the crystal's structure and ground state.", "The crystal lies 25 meV per atom above another structure of this formula, one from our own calculations in space group P4/nbm."]}, "run_times": {"this_property": ["r²SCAN single point with electric field gradients (6 atoms, 3,240 k-points): 22 s on 16 vCPUs (Intel Xeon).", "r²SCAN single point with electric field gradients (6 atoms, 1,568 k-points): 44 s on 4 vCPUs (Intel Xeon).", "r²SCAN single point (6 atoms, 726 k-points): 32 s on 4 vCPUs (Intel Xeon).", "Together these used 11 vCPU-minutes."]}}